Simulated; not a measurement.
{"formula": "Zn2SiO4", "space_group": "R-3", "property": "shifts of the vibrations at Γ with pressure", "method": {"name": "harmonic modes at Γ, from force constants by perturbation theory in r²SCAN, in cells with 2% less and more volume, with the shape and atoms relaxed", "program": "The DFT code, with our own scripts for the modes and their slopes", "known_error": "In our tests on 14 insulators without moments, half of 62 measured slopes, all under 10 cm⁻¹ per GPa, were met within 0.4, and nine in ten within 1.1."}, "notes": ["A Grüneisen parameter is −d ln ν/d ln V, and a slope is that times the frequency over the bulk modulus, both at zero pressure and 0 K.", "In our tests, two codes' Grüneisen parameters differed by up to 0.15 for lines above 170 cm⁻¹, and mostly by up to 0.4 for those from 90 to 150, and none under 90 was compared. For a line near 90 cm⁻¹ that pressure softens fast, they were −5.9 and −4.4.", "Polar modes are taken at their transverse frequencies.", "The remaining notes are on the crystal's structure and ground state.", "The gap in r²SCAN is typically 20 to 30% too narrow, by our tests."], "values": {"highest_mode_slope_cm-1_per_GPa": 6.8, "highest_mode_gruneisen_parameter": 0.95, "least_gruneisen_parameter_of_modes_from_50_cm-1": -3.5, "modes": [{"frequency_cm-1": 75, "symmetry": "Ag", "allowed_in": "Raman", "gruneisen_parameter": -1.5, "slope_cm-1_per_GPa": -0.8, "kinetic_energy_and_motion": "Zn 69%, O 21%"}, {"frequency_cm-1": 75, "symmetry": "Au", "allowed_in": "infrared", "gruneisen_parameter": -3.0, "slope_cm-1_per_GPa": -1.6, "kinetic_energy_and_motion": "Zn 81%, O 15%"}, {"frequency_cm-1": 78, "symmetry": "Eg", "allowed_in": "Raman", "gruneisen_parameter": -3.1, "slope_cm-1_per_GPa": -1.7, "kinetic_energy_and_motion": "Zn 52%, O 40%"}, {"frequency_cm-1": 88, "symmetry": "Eg", "allowed_in": "Raman", "gruneisen_parameter": -1.2, "slope_cm-1_per_GPa": -0.8, "kinetic_energy_and_motion": "Zn 77%, O 18%"}, {"frequency_cm-1": 96, "symmetry": "Eu", "allowed_in": "infrared", "gruneisen_parameter": -1.6, "slope_cm-1_per_GPa": -1.1, "kinetic_energy_and_motion": "Zn 82%, O 16%"}, {"frequency_cm-1": 99, "symmetry": "Ag", "allowed_in": "Raman", "gruneisen_parameter": -2.1, "slope_cm-1_per_GPa": -1.5, "kinetic_energy_and_motion": "Zn 69%, O 30%"}, {"frequency_cm-1": 109, "symmetry": "Eg", "allowed_in": "Raman", "gruneisen_parameter": -0.9, "slope_cm-1_per_GPa": -0.8, "kinetic_energy_and_motion": "Zn 73%, O 18%"}, {"frequency_cm-1": 110, "symmetry": "Eu", "allowed_in": "infrared", "gruneisen_parameter": -1.4, "slope_cm-1_per_GPa": -1.1, "kinetic_energy_and_motion": "Zn 68%, O 22%"}, {"frequency_cm-1": 113, "symmetry": "Ag", "allowed_in": "Raman", "gruneisen_parameter": -0.6, "slope_cm-1_per_GPa": -0.5, "kinetic_energy_and_motion": "Zn 85%"}, {"frequency_cm-1": 126, "symmetry": "Au", "allowed_in": "infrared", "gruneisen_parameter": -3.5, "slope_cm-1_per_GPa": -3.2, "kinetic_energy_and_motion": "O 57%, Zn 33%"}, {"frequency_cm-1": 137, "symmetry": "Ag", "allowed_in": "Raman", "gruneisen_parameter": -1.9, "slope_cm-1_per_GPa": -1.9, "kinetic_energy_and_motion": "Zn 52%, O 41%"}, {"frequency_cm-1": 137, "symmetry": "Eu", "allowed_in": "infrared", "gruneisen_parameter": -0.8, "slope_cm-1_per_GPa": -0.8, "kinetic_energy_and_motion": "Zn 74%, O 19%"}, {"frequency_cm-1": 141, "symmetry": "Au", "allowed_in": "infrared", "gruneisen_parameter": -3.3, "slope_cm-1_per_GPa": -3.4, "kinetic_energy_and_motion": "O 68%, Zn 31%; turns SiO₄ groups"}, {"frequency_cm-1": 141, "symmetry": "Eg", "allowed_in": "Raman", "gruneisen_parameter": -1.0, "slope_cm-1_per_GPa": -1.1, "kinetic_energy_and_motion": "Zn 55%, O 35%"}, {"frequency_cm-1": 148, "symmetry": "Au", "allowed_in": "infrared", "gruneisen_parameter": -0.9, "slope_cm-1_per_GPa": -1.0, "kinetic_energy_and_motion": "Zn 51%, O 39%"}, {"frequency_cm-1": 156, "symmetry": "Ag", "allowed_in": "Raman", "gruneisen_parameter": -1.2, "slope_cm-1_per_GPa": -1.4, "kinetic_energy_and_motion": "Zn 58%, O 28%"}, {"frequency_cm-1": 158, "symmetry": "Eu", "allowed_in": "infrared", "gruneisen_parameter": -0.9, "slope_cm-1_per_GPa": -1.1, "kinetic_energy_and_motion": "O 47%, Zn 47%"}, {"frequency_cm-1": 161, "symmetry": "Eg", "allowed_in": "Raman", "gruneisen_parameter": -0.5, "slope_cm-1_per_GPa": -0.6, "kinetic_energy_and_motion": "Zn 71%, O 21%"}, {"frequency_cm-1": 171, "symmetry": "Ag", "allowed_in": "Raman", "gruneisen_parameter": -0.9, "slope_cm-1_per_GPa": -1.1, "kinetic_energy_and_motion": "O 61%, Zn 34%"}, {"frequency_cm-1": 182, "symmetry": "Au", "allowed_in": "infrared", "gruneisen_parameter": 0.23, "slope_cm-1_per_GPa": 0.3, "kinetic_energy_and_motion": "Zn 68%, O 30%"}, {"frequency_cm-1": 188, "symmetry": "Ag", "allowed_in": "Raman", "gruneisen_parameter": -0.51, "slope_cm-1_per_GPa": -0.7, "kinetic_energy_and_motion": "Zn 50%, O 49%"}, {"frequency_cm-1": 196, "symmetry": "Eu", "allowed_in": "infrared", "gruneisen_parameter": -0.46, "slope_cm-1_per_GPa": -0.7, "kinetic_energy_and_motion": "O 57%, Zn 41%"}, {"frequency_cm-1": 196, "symmetry": "Eg", "allowed_in": "Raman", "gruneisen_parameter": -0.47, "slope_cm-1_per_GPa": -0.7, "kinetic_energy_and_motion": "O 66%, Zn 33%"}, {"frequency_cm-1": 210, "symmetry": "Au", "allowed_in": "infrared", "gruneisen_parameter": 0.35, "slope_cm-1_per_GPa": 0.5, "kinetic_energy_and_motion": "Zn 72%, O 28%"}, {"frequency_cm-1": 212, "symmetry": "Eg", "allowed_in": "Raman", "gruneisen_parameter": -0.26, "slope_cm-1_per_GPa": -0.4, "kinetic_energy_and_motion": "O 56%, Zn 41%"}, {"frequency_cm-1": 212, "symmetry": "Eu", "allowed_in": "infrared", "gruneisen_parameter": -0.79, "slope_cm-1_per_GPa": -1.2, "kinetic_energy_and_motion": "O 73%, Zn 24%; turns SiO₄ groups"}, {"frequency_cm-1": 214, "symmetry": "Ag", "allowed_in": "Raman", "gruneisen_parameter": 0.65, "slope_cm-1_per_GPa": 1.0, "kinetic_energy_and_motion": "Zn 82%, O 17%"}, {"frequency_cm-1": 225, "symmetry": "Eu", "allowed_in": "infrared", "gruneisen_parameter": 0.95, "slope_cm-1_per_GPa": 1.6, "kinetic_energy_and_motion": "Zn 81%, O 17%"}, {"frequency_cm-1": 233, "symmetry": "Eg", "allowed_in": "Raman", "gruneisen_parameter": 0.82, "slope_cm-1_per_GPa": 1.4, "kinetic_energy_and_motion": "Zn 64%, O 33%"}, {"frequency_cm-1": 245, "symmetry": "Au", "allowed_in": "infrared", "gruneisen_parameter": 0.94, "slope_cm-1_per_GPa": 1.7, "kinetic_energy_and_motion": "Zn 85%"}, {"frequency_cm-1": 250, "symmetry": "Eu", "allowed_in": "infrared", "gruneisen_parameter": 0.64, "slope_cm-1_per_GPa": 1.2, "kinetic_energy_and_motion": "O 49%, Zn 45%"}, {"frequency_cm-1": 253, "symmetry": "Au", "allowed_in": "infrared", "gruneisen_parameter": 0.6, "slope_cm-1_per_GPa": 1.1, "kinetic_energy_and_motion": "O 53%, Zn 40%"}, {"frequency_cm-1": 257, "symmetry": "Au", "allowed_in": "infrared", "gruneisen_parameter": -0.53, "slope_cm-1_per_GPa": -1.0, "kinetic_energy_and_motion": "O 83%, Zn 16%"}, {"frequency_cm-1": 266, "symmetry": "Ag", "allowed_in": "Raman", "gruneisen_parameter": -0.33, "slope_cm-1_per_GPa": -0.6, "kinetic_energy_and_motion": "O 84%"}, {"frequency_cm-1": 267, "symmetry": "Eg", "allowed_in": "Raman", "gruneisen_parameter": 0.96, "slope_cm-1_per_GPa": 1.9, "kinetic_energy_and_motion": "Zn 59%, O 37%"}, {"frequency_cm-1": 283, "symmetry": "Ag", "allowed_in": "Raman", "gruneisen_parameter": 1.24, "slope_cm-1_per_GPa": 2.6, "kinetic_energy_and_motion": "O 64%, Zn 25%; shifts SiO₄ groups"}, {"frequency_cm-1": 293, "symmetry": "Eu", "allowed_in": "infrared", "gruneisen_parameter": 0.1, "slope_cm-1_per_GPa": 0.2, "kinetic_energy_and_motion": "O 78%"}, {"frequency_cm-1": 295, "symmetry": "Eg", "allowed_in": "Raman", "gruneisen_parameter": 0.17, "slope_cm-1_per_GPa": 0.4, "kinetic_energy_and_motion": "O 77%, Zn 17%"}, {"frequency_cm-1": 375, "symmetry": "Eu", "allowed_in": "infrared", "gruneisen_parameter": 1.64, "slope_cm-1_per_GPa": 4.5, "kinetic_energy_and_motion": "O 48%, Si 31%, Zn 21%; stretches Zn–O"}, {"frequency_cm-1": 376, "symmetry": "Au", "allowed_in": "infrared", "gruneisen_parameter": 1.79, "slope_cm-1_per_GPa": 4.9, "kinetic_energy_and_motion": "O 46%, Si 32%, Zn 21%; stretches Zn–O"}, {"frequency_cm-1": 384, "symmetry": "Ag", "allowed_in": "Raman", "gruneisen_parameter": 1.31, "slope_cm-1_per_GPa": 3.7, "kinetic_energy_and_motion": "O 55%, Si 35%"}, {"frequency_cm-1": 386, "symmetry": "Ag", "allowed_in": "Raman", "gruneisen_parameter": 1.47, "slope_cm-1_per_GPa": 4.1, "kinetic_energy_and_motion": "O 49%, Si 32%, Zn 18%; stretches Zn–O"}, {"frequency_cm-1": 388, "symmetry": "Au", "allowed_in": "infrared", "gruneisen_parameter": 1.41, "slope_cm-1_per_GPa": 4.0, "kinetic_energy_and_motion": "O 47%, Si 27%, Zn 25%; stretches Zn–O"}, {"frequency_cm-1": 394, "symmetry": "Eg", "allowed_in": "Raman", "gruneisen_parameter": 1.49, "slope_cm-1_per_GPa": 4.3, "kinetic_energy_and_motion": "O 51%, Si 36%; stretches Zn–O"}, {"frequency_cm-1": 397, "symmetry": "Eu", "allowed_in": "infrared", "gruneisen_parameter": 1.2, "slope_cm-1_per_GPa": 3.5, "kinetic_energy_and_motion": "O 59%, Si 30%"}, {"frequency_cm-1": 398, "symmetry": "Eg", "allowed_in": "Raman", "gruneisen_parameter": 1.39, "slope_cm-1_per_GPa": 4.0, "kinetic_energy_and_motion": "O 56%, Si 26%, Zn 19%; stretches Zn–O"}, {"frequency_cm-1": 456, "symmetry": "Eu", "allowed_in": "infrared", "gruneisen_parameter": 0.39, "slope_cm-1_per_GPa": 1.3, "kinetic_energy_and_motion": "O 56%, Si 37%; bends SiO₄ groups"}, {"frequency_cm-1": 456, "symmetry": "Au", "allowed_in": "infrared", "gruneisen_parameter": 0.48, "slope_cm-1_per_GPa": 1.6, "kinetic_energy_and_motion": "O 61%, Si 37%; bends SiO₄ groups"}, {"frequency_cm-1": 460, "symmetry": "Eg", "allowed_in": "Raman", "gruneisen_parameter": 0.48, "slope_cm-1_per_GPa": 1.6, "kinetic_energy_and_motion": "O 60%, Si 35%; bends SiO₄ groups"}, {"frequency_cm-1": 478, "symmetry": "Eu", "allowed_in": "infrared", "gruneisen_parameter": 1.89, "slope_cm-1_per_GPa": 6.6, "kinetic_energy_and_motion": "O 88%; turns SiO₄ groups"}, {"frequency_cm-1": 478, "symmetry": "Ag", "allowed_in": "Raman", "gruneisen_parameter": 0.82, "slope_cm-1_per_GPa": 2.9, "kinetic_energy_and_motion": "O 65%, Si 25%; bends SiO₄ groups"}, {"frequency_cm-1": 489, "symmetry": "Ag", "allowed_in": "Raman", "gruneisen_parameter": 1.68, "slope_cm-1_per_GPa": 6.0, "kinetic_energy_and_motion": "O 84%; turns SiO₄ groups"}, {"frequency_cm-1": 494, "symmetry": "Eg", "allowed_in": "Raman", "gruneisen_parameter": 1.63, "slope_cm-1_per_GPa": 5.9, "kinetic_energy_and_motion": "O 87%; turns SiO₄ groups"}, {"frequency_cm-1": 505, "symmetry": "Au", "allowed_in": "infrared", "gruneisen_parameter": 1.53, "slope_cm-1_per_GPa": 5.6, "kinetic_energy_and_motion": "O 91%; turns SiO₄ groups"}, {"frequency_cm-1": 549, "symmetry": "Ag", "allowed_in": "Raman", "gruneisen_parameter": 1.32, "slope_cm-1_per_GPa": 5.3, "kinetic_energy_and_motion": "O 88%; bends SiO₄ groups"}, {"frequency_cm-1": 556, "symmetry": "Eg", "allowed_in": "Raman", "gruneisen_parameter": 1.28, "slope_cm-1_per_GPa": 5.2, "kinetic_energy_and_motion": "O 91%; bends SiO₄ groups"}, {"frequency_cm-1": 571, "symmetry": "Au", "allowed_in": "infrared", "gruneisen_parameter": 1.17, "slope_cm-1_per_GPa": 4.8, "kinetic_energy_and_motion": "O 84%; bends SiO₄ groups"}, {"frequency_cm-1": 574, "symmetry": "Eu", "allowed_in": "infrared", "gruneisen_parameter": 1.28, "slope_cm-1_per_GPa": 5.4, "kinetic_energy_and_motion": "O 85%; bends SiO₄ groups"}, {"frequency_cm-1": 581, "symmetry": "Eu", "allowed_in": "infrared", "gruneisen_parameter": 1.21, "slope_cm-1_per_GPa": 5.1, "kinetic_energy_and_motion": "O 88%; bends SiO₄ groups"}, {"frequency_cm-1": 589, "symmetry": "Ag", "allowed_in": "Raman", "gruneisen_parameter": 1.08, "slope_cm-1_per_GPa": 4.7, "kinetic_energy_and_motion": "O 87%; bends SiO₄ groups"}, {"frequency_cm-1": 591, "symmetry": "Au", "allowed_in": "infrared", "gruneisen_parameter": 1.23, "slope_cm-1_per_GPa": 5.3, "kinetic_energy_and_motion": "O 89%; bends SiO₄ groups"}, {"frequency_cm-1": 592, "symmetry": "Eg", "allowed_in": "Raman", "gruneisen_parameter": 1.06, "slope_cm-1_per_GPa": 4.6, "kinetic_energy_and_motion": "O 83%; bends SiO₄ groups"}, {"frequency_cm-1": 599, "symmetry": "Au", "allowed_in": "infrared", "gruneisen_parameter": 1.06, "slope_cm-1_per_GPa": 4.7, "kinetic_energy_and_motion": "O 87%; bends SiO₄ groups"}, {"frequency_cm-1": 608, "symmetry": "Eu", "allowed_in": "infrared", "gruneisen_parameter": 1.03, "slope_cm-1_per_GPa": 4.6, "kinetic_energy_and_motion": "O 87%; bends SiO₄ groups"}, {"frequency_cm-1": 616, "symmetry": "Ag", "allowed_in": "Raman", "gruneisen_parameter": 1.13, "slope_cm-1_per_GPa": 5.1, "kinetic_energy_and_motion": "O 86%; bends SiO₄ groups"}, {"frequency_cm-1": 623, "symmetry": "Eg", "allowed_in": "Raman", "gruneisen_parameter": 1.13, "slope_cm-1_per_GPa": 5.1, "kinetic_energy_and_motion": "O 91%; bends SiO₄ groups"}, {"frequency_cm-1": 867, "symmetry": "Au", "allowed_in": "infrared", "gruneisen_parameter": 0.94, "slope_cm-1_per_GPa": 5.9, "kinetic_energy_and_motion": "O 90%; stretches Si–O"}, {"frequency_cm-1": 868, "symmetry": "Eu", "allowed_in": "infrared", "gruneisen_parameter": 0.92, "slope_cm-1_per_GPa": 5.8, "kinetic_energy_and_motion": "O 93%; stretches Si–O"}, {"frequency_cm-1": 871, "symmetry": "Ag", "allowed_in": "Raman", "gruneisen_parameter": 0.91, "slope_cm-1_per_GPa": 5.8, "kinetic_energy_and_motion": "O 95%; stretches Si–O"}, {"frequency_cm-1": 871, "symmetry": "Eg", "allowed_in": "Raman", "gruneisen_parameter": 0.91, "slope_cm-1_per_GPa": 5.8, "kinetic_energy_and_motion": "O 95%; stretches Si–O symmetrically"}, {"frequency_cm-1": 891, "symmetry": "Eu", "allowed_in": "infrared", "gruneisen_parameter": 1.01, "slope_cm-1_per_GPa": 6.5, "kinetic_energy_and_motion": "O 66%, Si 34%; stretches Si–O antisymmetrically"}, {"frequency_cm-1": 892, "symmetry": "Ag", "allowed_in": "Raman", "gruneisen_parameter": 0.98, "slope_cm-1_per_GPa": 6.4, "kinetic_energy_and_motion": "O 63%, Si 37%; stretches Si–O antisymmetrically"}, {"frequency_cm-1": 893, "symmetry": "Au", "allowed_in": "infrared", "gruneisen_parameter": 1.11, "slope_cm-1_per_GPa": 7.2, "kinetic_energy_and_motion": "O 65%, Si 34%; stretches Si–O antisymmetrically"}, {"frequency_cm-1": 902, "symmetry": "Eg", "allowed_in": "Raman", "gruneisen_parameter": 1.02, "slope_cm-1_per_GPa": 6.7, "kinetic_energy_and_motion": "O 62%, Si 38%; stretches Si–O antisymmetrically"}, {"frequency_cm-1": 911, "symmetry": "Ag", "allowed_in": "Raman", "gruneisen_parameter": 1.09, "slope_cm-1_per_GPa": 7.2, "kinetic_energy_and_motion": "O 62%, Si 38%; stretches Si–O antisymmetrically"}, {"frequency_cm-1": 912, "symmetry": "Au", "allowed_in": "infrared", "gruneisen_parameter": 0.95, "slope_cm-1_per_GPa": 6.3, "kinetic_energy_and_motion": "O 64%, Si 36%; stretches Si–O antisymmetrically"}, {"frequency_cm-1": 912, "symmetry": "Eg", "allowed_in": "Raman", "gruneisen_parameter": 1.0, "slope_cm-1_per_GPa": 6.6, "kinetic_energy_and_motion": "O 62%, Si 38%; stretches Si–O antisymmetrically"}, {"frequency_cm-1": 933, "symmetry": "Eu", "allowed_in": "infrared", "gruneisen_parameter": 0.94, "slope_cm-1_per_GPa": 6.4, "kinetic_energy_and_motion": "O 62%, Si 38%; stretches Si–O antisymmetrically"}, {"frequency_cm-1": 951, "symmetry": "Eg", "allowed_in": "Raman", "gruneisen_parameter": 0.97, "slope_cm-1_per_GPa": 6.7, "kinetic_energy_and_motion": "O 60%, Si 39%; stretches Si–O antisymmetrically"}, {"frequency_cm-1": 954, "symmetry": "Au", "allowed_in": "infrared", "gruneisen_parameter": 0.92, "slope_cm-1_per_GPa": 6.4, "kinetic_energy_and_motion": "O 61%, Si 38%; stretches Si–O antisymmetrically"}, {"frequency_cm-1": 959, "symmetry": "Ag", "allowed_in": "Raman", "gruneisen_parameter": 0.93, "slope_cm-1_per_GPa": 6.5, "kinetic_energy_and_motion": "O 59%, Si 41%; stretches Si–O antisymmetrically"}, {"frequency_cm-1": 976, "symmetry": "Eu", "allowed_in": "infrared", "gruneisen_parameter": 0.95, "slope_cm-1_per_GPa": 6.8, "kinetic_energy_and_motion": "O 60%, Si 40%; stretches Si–O antisymmetrically"}], "bulk_modulus_GPa": 137, "percent_change_of_axes_for_1_percent_of_volume": {"a": 0.37, "c": 0.26}}, "structure": {"cell": {"a": 13.942, "c": 9.289}, "sites": [["Zn", "18f", 0.0171, 0.2094, 0.0844], ["Zn", "18f", 0.0222, 0.2145, 0.4183], ["Si", "18f", 0.0155, 0.2114, 0.7504], ["O", "18f", 0.0036, 0.3219, 0.7488], ["O", "18f", 0.077, 0.2057, 0.8965], ["O", "18f", 0.082, 0.2079, 0.6068], ["O", "18f", 0.105, 0.2156, 0.25]], "relaxed_in": "r²SCAN", "starting_structure": "a measured one from the Crystallography Open Database"}, "ground_state": {"method": "r²SCAN", "program": "dft", "energy_above_hull_meV_per_atom": 0, "magnetic_order": "none"}, "notes_on_the_results": {"notes": ["A separate calculation of its harmonic spectrum, by frozen waves, found no imaginary mode at its own wavevectors."]}, "run_times": {"this_property": ["r²SCAN relaxation in a fixed cell, 5 runs (42 atoms, 100 k-points): from 19 s (2 steps) to 40 s (5 steps) on 16 vCPUs (AMD EPYC), summing to 2.4 min.", "r²SCAN DFPT Γ-point phonons with their ground state, 3 runs (42 atoms, 3×3×3 k-mesh): 91 s to 1.7 min each on 16 vCPUs (AMD EPYC), summing to 4.8 min.", "Together these used 1.9 vCPU-hours."]}}